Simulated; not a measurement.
{"formula": "Hf3Zr3Al2", "space_group": "R32", "property": "magnetic moments under pressure", "method": {"name": "r²SCAN, from cells of slightly less and more volume with the shape and atoms relaxed, at 0 K", "program": "dft", "known_error": "In our tests of r²SCAN on three strongly magnetic metals, the net moment's fall with pressure was within 12% of the measured one in two of them, but three times too small in YFe₂, and in 29 crystals whose d ln m/d ln V was 1 or more, another meta-GGA found no magnetic order in half, and typically differed by a factor of two in the rest."}, "notes": ["The values leave out spin–orbit coupling."], "caution": "Some of these results are doubtful; see the notes after them.", "values": {"log_moment_slope_with_log_volume": null, "hydrostatic_bulk_modulus_GPa": 106}, "structure": {"cell": {"a": 7.791, "c": 9.537}, "sites": [["Hf", "9d", 0.7508, 0, 0], ["Zr", "9e", 0.2506, 0, 0.5], ["Al", "6c", 0, 0, 0.2487]], "relaxed_in": "r²SCAN", "starting_structure": "a calculated one from the Alexandria database"}, "ground_state": {"method": "r²SCAN", "program": "dft", "energy_above_hull_meV_per_atom": 99, "magnetic_order": "ferromagnetic", "kind_of_order_is_decided_in_this_method": false}, "notes_on_the_results": {"notes": ["With 2% less and more volume (steps of 0.02 in ln V), and the shape and atoms relaxed, in the same magnetic order, the pressure changes by +2.19 and −2.03 GPa, which is a bulk modulus of 106 GPa. Each 1% of volume changes a by 0.33% and c by 0.33%.", "The integral of the spin density's size, which is 0.07 μB per atom, changes by −7.94% when squeezed and by +34.14% when stretched. Those make no single slope, as where the spin state changes. The squeezed side alone gives a d ln m/d ln V of 3.97 and the stretched side 17.07, and neither counts as a result.", "The remaining notes are on the crystal's structure and ground state.", "The magnetic order is undecided, since the lowest states are too close to rank with confidence. DFT often gives a metal weak moments that the real one lacks, so this one's may not be real."]}, "run_times": {"this_property": ["r²SCAN relaxation in a fixed cell, 5 runs (8 atoms, 9×9×9 k-mesh, spin-polarised): from 44 s (1 step) to 1.8 min (3 steps) on 16 vCPUs (Intel Xeon), summing to 6.5 min."]}}